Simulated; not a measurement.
{"formula": "Y2CuIn3", "space_group": "Cm", "property": "Bader charges", "method": {"name": "r²SCAN, with Bader's analysis of the density", "program": "our DFT code", "known_error": "In our tests on over 100 crystals, our DFT code's and VASP's mean charges of an element differed by 0.01 e in the median, and by about 0.3 e at most, in perchlorates, where our DFT code's match a calculation with all the electrons."}, "notes": ["Sites are numbered by element in the order of the structure's list, and are given only where an element's atoms differ by 0.05 e or more.", "A Bader charge is not an oxidation state: in a salt it's usually smaller, and in an alloy it also counts how the atoms share the space.", "Our own script averages the atoms' charges, and gives any maximum of the density on a bond between two like atoms of a non-metal or metalloid to those atoms.", "Electrons between the atoms, as in an electride, count as an atom's unless the density has a maximum there."], "caution": "The crystal's structure or ground state is in some doubt; see the notes after the results.", "values": {"mean_charges_e": {"Y": 1.55, "Cu": -0.71, "In": -0.8}, "charges_of_unlike_sites_e": {"In1": -0.79, "In2": -0.86, "In3": -0.74}, "mean_basin_volumes_Å3": {"Y": 17.8, "Cu": 20.2, "In": 28.3}}, "structure": {"cell": {"a": 10.888, "b": 4.706, "c": 7.361, "beta": 131.69}, "sites": [["Y", "2a", 0, 0, 0], ["Y", "2a", 0.0598, 0, 0.5554], ["Cu", "2a", 0.3512, 0, 0.5378], ["In", "2a", 0.3635, 0, 0.1649], ["In", "2a", 0.6665, 0, 0.9285], ["In", "2a", 0.708, 0, 0.4193]], "relaxed_in": "r²SCAN", "starting_structure": "a calculated one from the Alexandria database"}, "ground_state": {"method": "r²SCAN", "program": "our DFT code", "energy_above_hull_meV_per_atom": 33, "magnetic_order": "ferromagnetic"}, "notes_on_the_results": {"notes": ["The remaining notes are on the crystal's structure and ground state.", "Another structure of this formula, one built by analogy with a form of Y₂CuGa₃, in space group P3m1, lies 26 meV per atom below the crystal.", "DFT often gives a metal weak moments that the real one lacks, so this one's may not be real."]}, "run_times": {"this_property": ["Our DFT code, r²SCAN single point with Bader charges (6 atoms, 648 k-points, spin-polarised): 55 s on 16 vCPUs (AMD EPYC)."]}}